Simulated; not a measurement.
{"formula": "Rb2CrMoN4", "space_group": "R3", "property": "magnetic ordering temperature, exchange couplings and magnons", "method": {"name": "r²SCAN linear response, with a classical Monte Carlo", "program": "The DFT code and UppASD 6.0.2"}, "notes": ["The spins are turned slightly, with all the electrons free to relax, and the energy is mapped on E = −Σ J e·e over pairs of unit vectors, so a positive J favours parallel spins.", "The magnons are from linear spin-wave theory without anisotropy.", "The Curie–Weiss temperature is much rougher than an ordering temperature, and can have the wrong sign where couplings compete.", "A coupling's neighbours are the number of such pairs that an atom of its first site has, on average.", "With the same couplings, quantum spins S would have mean-field and Curie–Weiss temperatures (S + 1)/S times as large as these classical ones.", "The remaining notes are on the crystal's structure and ground state.", "One of its competing phases is an azide, and r²SCAN makes azides too stable beside N₂. So an azide can seem stable though the real one would release energy by giving off N₂.", "r²SCAN can choose the wrong magnetic order, or give one to a crystal that really has none."], "caution": "Some of these results are doubtful; see the notes after them.", "structure": {"cell": {"a": 5.817, "c": 14.485}, "sites": [["Rb", "3a", 0, 0, 0], ["Rb", "3a", 0, 0, 0.2559], ["Cr", "3a", 0, 0, 0.5021], ["Mo", "3a", 0, 0, 0.7541], ["N", "3a", 0, 0, 0.6262], ["N", "9b", 0.0056, 0.5754, 0.1286]], "relaxed_in": "r²SCAN", "starting_structure": "a calculated one from the Open Quantum Materials Database"}, "values": {"neel_temperature_K": 82, "mean_field_temperature_K": 122, "curie_weiss_temperature_K": -304, "model_keeps_the_order": true, "magnon_bandwidth_meV": 63, "fastest_magnon_speed_km_per_s": 46, "slowest_magnon_speed_km_per_s": 17, "mean_spins_with_what_they_induce_μB": {"Cr": 1.68}, "chief_couplings": [{"pair": "Cr–Cr", "distance_Å": 5.82, "neighbours": 6, "spins": "parallel", "J_meV": -3.75}, {"pair": "Cr–Cr", "distance_Å": 5.88, "neighbours": 6, "spins": "opposed", "J_meV": -6.66}, {"pair": "Cr–Cr", "distance_Å": 8.27, "neighbours": 6, "spins": "opposed", "J_meV": -2.58}, {"pair": "Cr–Cr", "distance_Å": 11.76, "neighbours": 6, "spins": "parallel", "J_meV": -1.16}]}, "ground_state": {"method": "r²SCAN", "program": "dft", "energy_above_hull_meV_per_atom": 26, "magnetic_order": "antiferromagnetic"}, "notes_on_the_results": {"notes": ["In this calculation it is an insulator, with a gap of 0.28 eV. That is judged on a k-mesh, between whose points so narrow a gap may close. The moment on Mo (0.14 μB) counts as induced, and not as a spin. Induced moments are by Hirshfeld's partitioning.", "All of one atom's couplings add up to: Cr +31.5 meV. In such a sum each counts as positive where it favours this order. The model fades them out between 7 and 14 Å, and each sum is of the faded ones, though the chief couplings are given whole. In the model, parallel spins lie 55 meV per spin above this order, with the structure held.", "In the model this order is stable against every small turn, so no spiral, canting or other order lies lower.", "Couplings that oppose this order cancel 44% of those that favour it. The Monte Carlo's figure is sensitive to errors in that share.", "The response is on a k-mesh of 108 points, with a smearing of 0.05 eV.", "For Cr, Mn, Fe and Ni, r²SCAN's couplings are usually too strong (judging by Alaei et al., arXiv:2504.15764). Classical spins order too low, which partly hides that in the temperature.", "The remaining notes are on the crystal's structure and ground state.", "The crystal's relaxation began in space group I-4 with 8 atoms in the primitive cell, and didn't keep that symmetry.", "Calculated moments can open a gap as narrow as this crystal's in one that is really a metal, as r²SCAN's do in TaSe₂, though a real gap may also be wider."]}, "run_times": {"this_property": ["r²SCAN single point (16 atoms, 60 k-points, spin-polarised, light settings): 13 s on 16 vCPUs (Intel Xeon).", "r²SCAN single point with exchange couplings (16 atoms, 108 k-points, spin-polarised): 2.2 min on 16 vCPUs (Intel Xeon).", "UppASD, classical Heisenberg Monte Carlo temperature scan with the model's ground state and spin waves (2 spins and 78 couplings per cell, supercells of some thousands of spins): 89 s on 2 vCPUs (AMD EPYC).", "Together these used 42 vCPU-minutes."]}}